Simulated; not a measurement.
{"formula": "BaGa2O4", "space_group": "Cc", "property": "phonon spectrum", "method": {"name": "harmonic phonons by finite displacements in r²SCAN", "program": "The DFT code for the forces and phonopy 4.13 for the dynamical matrices, with our own scripts for the force constants, their interpolation and the sums", "known_error": "In our tests of r²SCAN on insulators without moments, the highest optical frequency at Γ, without any longitudinal shift, was typically 1.3% from the measured one (91 crystals) and the entropy at 298 K 1.2% (62), with nine in ten within about 6 and 4%, but one soft polar mode was 30% too low. Those tests had phonopy's usual interpolation, and not this one, which hasn't been tested against measurement. It's least sure for the softest sound waves, which it can make too stiff or too soft, and so for the displacements, above all in layers, chains or molecules."}, "notes": ["The force constants are from frozen waves at 6 distinct wavevectors, on a superlattice that is at least 11 Å across.", "The LO–TO splitting is from Born charges and ε∞ found by perturbation theory with r²SCAN.", "The sums over the modes are given whether or not the crystal survives to each temperature, and leave out anharmonicity and thermal expansion.", "An instability between the calculated wavevectors could be missed, as could a weak one to a uniform strain.", "The Debye temperature is that of a Debye spectrum with the same mean frequency, and can lie far from the usual one, which rests on the sound waves.", "Wavevectors q are in the reciprocal axes of the conventional cell. After ≡ comes the shortest equivalent one.", "The remaining notes are on the crystal's structure and ground state.", "The gap in r²SCAN is typically 20 to 30% too narrow, by our tests."], "structure": {"cell": {"a": 7.554, "b": 13.227, "c": 5.887, "beta": 129.23}, "sites": [["Ba", "4a", 0, 0.1265, 0], ["Ga", "4a", 0.113, 0.4338, 0.7511], ["Ga", "4a", 0.3216, 0.2206, 0.8103], ["O", "4a", 0.1031, 0.2457, 0.4134], ["O", "4a", 0.2318, 0.4835, 0.5756], ["O", "4a", 0.2293, 0.3115, 0.9551], ["O", "4a", 0.3121, 0.0928, 0.9348]], "relaxed_in": "r²SCAN", "starting_structure": "a calculated one from the Alexandria database"}, "values": {"has_imaginary_modes": false, "highest_frequency_cm-1": 742, "optical_frequencies_at_gamma_cm-1": [58, 78, 100, 101, 115, 122, 133, 146, 148, 165, 191, 192, 208, 216, 220, 231, 248, 278, 284, 307, 316, 337, 362, 405, 426, 482, 495, 516, 529, 546, 548, 580, 598, 613, 641, 647, 699, 702, 742], "frequencies_at_zone_boundary_cm-1": {"q = (1/2, 1/2, 1/2)": [23, 58, 63, 76, 83, 93, 97, 120, 122, 144, 149, 156, 173, 186, 197, 206, 219, 222, 244, 249, 267, 288, 296, 325, 341, 365, 410, 414, 487, 508, 515, 543, 554, 571, 597, 601, 619, 641, 683, 700, 724, 735], "q = (1, 0, 0) ≡ (0, 1, 0)": [36, 57, 58, 68, 81, 87, 92, 96, 131, 133, 142, 149, 168, 174, 196, 200, 215, 224, 248, 254, 278, 283, 325, 335, 345, 359, 413, 431, 480, 498, 534, 539, 540, 549, 594, 599, 613, 650, 682, 693, 726, 740], "q = (1/2, 1/2, 0)": [40, 49, 63, 77, 84, 89, 105, 114, 122, 131, 150, 168, 172, 177, 190, 199, 218, 230, 238, 262, 283, 298, 311, 316, 324, 356, 408, 433, 485, 486, 525, 544, 549, 560, 591, 613, 635, 647, 683, 700, 709, 739], "q = (0, 0, 1/2)": [55, 55, 75, 75, 90, 90, 112, 112, 132, 132, 151, 151, 176, 176, 195, 195, 225, 225, 255, 255, 278, 278, 312, 312, 343, 343, 416, 416, 503, 503, 526, 526, 557, 557, 599, 599, 637, 637, 700, 700, 723, 723], "q = (1, 0, 1/2)": [56, 56, 72, 72, 92, 92, 108, 108, 125, 125, 166, 166, 176, 176, 192, 192, 223, 223, 260, 260, 282, 282, 310, 310, 338, 338, 412, 412, 498, 498, 533, 533, 555, 555, 613, 613, 634, 634, 690, 690, 726, 726]}, "dispersion_cm-1": {"(ζ, 0, 0)": {"ζ = 0": [0, 0, 0, 58, 79, 100, 104, 121, 122, 138, 146, 149, 165, 192, 200, 208, 216, 221, 238, 254, 278, 284, 316, 321, 337, 362, 405, 439, 482, 497, 516, 546, 548, 561, 580, 613, 635, 641, 690, 700, 702, 742], "ζ = 1/2*": [45, 48, 70, 72, 78, 91, 108, 109, 124, 130, 155, 160, 174, 182, 186, 203, 216, 226, 242, 263, 279, 304, 305, 317, 326, 354, 409, 432, 485, 486, 525, 545, 548, 560, 594, 610, 637, 646, 683, 698, 710, 739], "ζ = 1": [36, 57, 58, 68, 81, 87, 92, 96, 131, 133, 142, 149, 168, 174, 196, 200, 215, 224, 248, 254, 278, 283, 325, 335, 345, 359, 413, 431, 480, 498, 534, 539, 540, 549, 594, 599, 613, 650, 682, 693, 726, 740]}, "(0, ζ, 0)": {"ζ = 0": [0, 0, 0, 63, 78, 101, 104, 115, 123, 133, 147, 148, 165, 191, 194, 209, 217, 220, 231, 248, 284, 301, 307, 335, 344, 369, 415, 426, 485, 495, 529, 539, 547, 549, 580, 598, 627, 647, 680, 699, 720, 742], "ζ = 1/2*": [26, 33, 41, 65, 80, 86, 99, 114, 123, 135, 145, 153, 163, 187, 189, 208, 210, 226, 238, 251, 279, 293, 318, 335, 343, 365, 414, 428, 482, 497, 531, 539, 544, 549, 586, 598, 621, 648, 681, 696, 723, 741], "ζ = 1": [36, 57, 58, 68, 81, 87, 92, 96, 131, 133, 142, 149, 168, 174, 196, 200, 215, 224, 248, 254, 278, 283, 325, 335, 345, 359, 413, 431, 480, 498, 534, 539, 540, 549, 594, 599, 613, 650, 682, 693, 726, 740]}, "(0, 0, ζ)": {"ζ = 0": [0, 0, 0, 58, 79, 100, 101, 115, 122, 134, 146, 150, 165, 192, 201, 208, 216, 223, 232, 268, 278, 291, 309, 316, 337, 362, 405, 435, 482, 516, 526, 533, 546, 549, 585, 613, 617, 641, 699, 702, 716, 742], "ζ = 1/4*": [39, 48, 65, 66, 90, 92, 102, 110, 121, 134, 136, 163, 172, 190, 191, 203, 223, 225, 234, 273, 274, 299, 300, 315, 329, 360, 407, 428, 484, 518, 526, 531, 550, 553, 588, 609, 625, 642, 701, 701, 713, 738], "ζ = 1/2": [55, 55, 75, 75, 90, 90, 112, 112, 132, 132, 151, 151, 176, 176, 195, 195, 225, 225, 255, 255, 278, 278, 312, 312, 343, 343, 416, 416, 503, 503, 526, 526, 557, 557, 599, 599, 637, 637, 700, 700, 723, 723]}}, "density_of_states": {"bin_width_cm-1": 40, "percent_of_modes": [2, 8, 10, 8, 9, 8, 5, 7, 5, 1, 5, 0, 6, 8, 3, 6, 2, 6, 3]}, "mean_frequency_cm-1": 335, "mean_frequency_by_element_cm-1": {"Ba": 100, "Ga": 247, "O": 438}, "debye_temperature_of_the_mean_frequency_K": 643, "widest_gap_cm-1": 41, "branch_groups": [{"branches": 26, "range_cm-1": [0, 369], "kinetic_energy_percent": {"O": 40, "Ga": 37, "Ba": 23}}, {"branches": 2, "range_cm-1": [405, 439], "kinetic_energy_percent": {"O": 75, "Ga": 24}}, {"branches": 6, "range_cm-1": [480, 571], "kinetic_energy_percent": {"O": 82, "Ga": 18}}, {"branches": 4, "range_cm-1": [580, 650], "kinetic_energy_percent": {"O": 89, "Ga": 11}}, {"branches": 4, "range_cm-1": [668, 742], "kinetic_energy_percent": {"O": 93}}], "zero_point_energy_meV_per_atom": 62.3, "vibrational_free_energy_meV_per_atom": {"50 K": 62, "100 K": 59, "200 K": 47, "298 K": 27, "600 K": -70, "1000 K": -255}, "vibrational_entropy_J_per_K_mol_atoms": {"50 K": 2.5, "100 K": 7.2, "200 K": 15.8, "298 K": 22.9, "600 K": 38.0, "1000 K": 50.2}, "isochoric_heat_capacity_J_per_K_mol_atoms": {"50 K": 4.4, "100 K": 9.4, "200 K": 15.8, "298 K": 19.4, "600 K": 23.2, "1000 K": 24.3}, "isochoric_specific_heat_at_298_K_J_per_g_K": 0.399, "mean_on_site_force_constant_N_per_m": {"Ba": 108, "Ga": 363, "O": 217}, "rms_displacement_along_one_axis_at_298_K_Å": {"Ba": 0.111, "Ga": 0.089, "O": 0.107}, "rms_displacement_along_one_axis_at_0_K_Å": {"Ba": 0.04, "Ga": 0.039, "O": 0.059}, "rms_displacement_by_axis_at_298_K_Å": {"Ba": {"a": 0.106, "b": 0.122, "c": 0.087}, "Ga": {"a": 0.092, "b": 0.088, "c": 0.083}, "O": {"a": 0.112, "b": 0.106, "c": 0.099}}}, "ground_state": {"method": "r²SCAN", "program": "dft", "energy_above_hull_meV_per_atom": 58, "magnetic_order": "none"}, "notes_on_the_results": {"notes": ["For the interpolation, each force constant, apart from the dipoles' part, which is summed by Ewald's method, is shared among its pair's periodic images, with weights that fall as the seventh power of their distance, and the shares are then adjusted to meet Born and Huang's conditions of rotational invariance and zero stress. That leaves the modes at the superlattice's own wavevectors as they were calculated.", "The optical frequencies at Γ are without the shift of the longitudinal modes, which takes none above the highest.", "The zone's boundary is listed only where a wave doubles the cell. The softest mode there has 53% of its kinetic energy on Ba, 30% on Ga and 18% on O.", "The dispersion's lines are in the reciprocal axes of the conventional cell, and run from Γ up to the wave that doubles the primitive cell. A point with * is interpolated, which is least sure for the lowest branches, and can make a real mode imaginary, or an imaginary one real. At ζ = 0 the longitudinal modes have their shift for that direction.", "The remaining notes are on the crystal's structure and ground state.", "The crystal lies 58 meV per atom above another structure of this formula, one built by analogy with a form of BaFe₂O₄, in space group Cmc2_1."]}, "run_times": {"this_property": ["r²SCAN single point, 43 runs (14 atoms, 48 k-points): 9 to 15 s each on 4 vCPUs (AMD EPYC), summing to 9.1 min.", "r²SCAN single point, 147 runs (28 atoms, 24 k-points): 8 to 15 s each on 16 vCPUs (AMD EPYC), summing to 27 min.", "r²SCAN DFPT permittivity and Born charges with their ground state (14 atoms, 36 k-points, further k-points of its own for the field's response): 19 s on 16 vCPUs (AMD EPYC).", "phonopy, phonon spectrum and thermal properties from given force constants (14 atoms): 6 s on 4 vCPUs (AMD EPYC).", "phonopy, phonon spectrum and thermal properties from given force constants (14 atoms): 46 s on 1 vCPU (Intel Xeon).", "phonopy, phonon density of states from given force constants (14 atoms): 18 s on 1 vCPU (Intel Xeon).", "phonopy, phonon dispersion from given force constants (14 atoms): 1 s on 1 vCPU (Intel Xeon).", "Together these used 7.9 vCPU-hours."]}}